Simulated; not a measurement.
{"formula": "K3Tm(PO4)2", "space_group": "P2_1/m", "property": "lattice thermal conductivity", "of": {"temperature_K": 300}, "method": {"name": "the phonons' Boltzmann equation with three-phonon, four-phonon and isotope scattering, and wave-like tunnelling between branches, on forces from r²SCAN", "program": "Our DFT code, and phono3py 4.13, with our own scripts for the force constants, the four-phonon rates and the isotopes' scattering", "known_error": "In our test of r²SCAN near 300 K on 44 crystals that are bonded in three dimensions, it lay typically 13% above single crystals' measured values and 50% above polycrystals', and one in ten was off by a factor of 2. Our first tests had four-phonon rates from the quartic constants alone. With this record's method, on r²SCAN's or r²SCAN+rVV10's forces from our DFT code, 68 crystals' conductivities near 300 K lay a median of 12% above their measured values, and missed them by a factor of 1.3 on average. Most of those have no molecular ion."}, "notes": ["The crystal is taken as perfectly ordered, and any mixing of its elements on one kind of site, as in a solid solution, would usually lower the conductivity, and greatly if their masses differ widely.", "The conductivity is a mean over directions, for the perfect lattice as it is at 0 K, whether or not that survives to this temperature.", "The force constants were fitted to the forces in 70 randomly displaced supercells, with Born charges found by perturbation theory in our DFT code with r²SCAN.", "The strongest bonds set the cubic forces' share, which says little of a loosely held atom.", "The carriers' medians are weighted by the heat that each mode carries, and that of the free path needn't be the product of the other two. These medians follow whichever modes still carry the heat, so more scattering can raise them.", "Branches are counted from the lowest at each wavevector.", "The phonons' mesh has 175 wavevectors, and a listed mode's share of the heat is that of all its equivalent wavevectors together. The modes nearest Γ also stand for the longer waves that the mesh misses, so their shares, and those of the lowest frequencies, depend on the mesh.", "Tunnelling between branches is in the conductivity, and is left out of the shares of the heat and of the medians.", "The 4f levels of Tm, which scatter phonons and hold heat in a real crystal, are left out.", "An element's sites are numbered in the order in which the structure lists them.", "Wavevectors q are in the reciprocal axes of the conventional cell.", "Our tests of these vibrations against measurement had no crystal with a partly filled 4f shell in the core.", "The remaining notes are on the crystal's structure and ground state.", "Tm is calculated as trivalent, with its 4f electrons held in the core, so their moment and levels are left out. Its PAW file is pslibrary's, regenerated with an added f projector that was set by agreement with VASP.", "Tm's empty 4f level may really lie below the conduction band, and narrow the gap.", "The gap in r²SCAN is usually too narrow, unless a real 4f level lies inside it."], "values": {"conductivity_W_per_m_K": 1.4, "conductivity_by_axis_W_per_m_K": {"a": 0.97, "b": 1.7, "c": 1.5}, "isotopically_pure_conductivity_W_per_m_K": 1.4, "conductivity_in_100_nm_grains_W_per_m_K": 1.2, "conductivity_by_axis_within_one_100_nm_grain_W_per_m_K": {"a": 0.87, "b": 1.5, "c": 1.3}, "frequency_below_which_heat_is_carried_in_100_nm_grains_cm-1": {"50%": 57, "90%": 217}, "percent_of_heat_by_the_lowest_three_branches_in_100_nm_grains": 65, "lattice_thermal_diffusivity_mm2_per_s": 0.63, "isochoric_heat_capacity_MJ_per_m3_K": 2.19, "heat_carriers": {"median_free_path_nm": 11, "median_speed_km_per_s": 2.6, "median_lifetime_ps": 3.4, "percent_of_heat_capacity_that_carries_half_the_heat": 0.79}, "frequency_below_which_heat_is_carried_cm-1": {"50%": 54, "90%": 197}, "percent_of_heat_by_frequency_cm-1": {"0 to 50": 44, "50 to 100": 32, "100 to 150": 8, "150 to 200": 6, "200 to 250": 3, "250 to 300": 2, "300 to 350": 0, "350 to 400": 0, "over 400": 5}, "percent_of_heat_by_branch": {"1": 24, "2": 27, "3": 20, "4": 3, "5": 2, "6": 1, "7 to 84": 24}, "modes_that_carry_the_most_heat": [{"branch": 3, "at": "q = (0, 0, 1/5)", "equivalent_wavevectors": 2, "frequency_cm-1": 43, "speed_km_per_s": 5.7, "lifetime_ps": 7.2, "percent_of_heat": 4.1}, {"branch": 2, "at": "q = (0, 1/7, 0)", "equivalent_wavevectors": 2, "frequency_cm-1": 27, "speed_km_per_s": 3.1, "lifetime_ps": 15, "percent_of_heat": 3.1}, {"branch": 2, "at": "q = (0, 0, 1/5)", "equivalent_wavevectors": 2, "frequency_cm-1": 22, "speed_km_per_s": 2.9, "lifetime_ps": 19, "percent_of_heat": 2.8}, {"branch": 3, "at": "q = (0, 1/7, 0)", "equivalent_wavevectors": 2, "frequency_cm-1": 46, "speed_km_per_s": 4.9, "lifetime_ps": 4.9, "percent_of_heat": 2.6}, {"branch": 2, "at": "q = (0, 1/7, 1/5)", "equivalent_wavevectors": 4, "frequency_cm-1": 37, "speed_km_per_s": 3.2, "lifetime_ps": 6.8, "percent_of_heat": 2.5}, {"branch": 1, "at": "q = (0, 1/7, 1/5)", "equivalent_wavevectors": 4, "frequency_cm-1": 30, "speed_km_per_s": 2.8, "lifetime_ps": 8.7, "percent_of_heat": 2.5}, {"branch": 1, "at": "q = (0, 0, 1/5)", "equivalent_wavevectors": 2, "frequency_cm-1": 20, "speed_km_per_s": 2.8, "lifetime_ps": 18, "percent_of_heat": 2.4}, {"branch": 1, "at": "q = (1/5, 1/7, 0)", "equivalent_wavevectors": 4, "frequency_cm-1": 36, "speed_km_per_s": 2.8, "lifetime_ps": 7.4, "percent_of_heat": 2.2}], "heat_capacity_weighted_anharmonic_linewidth_percent_of_frequency": 2.8, "cubic_forces_at_classical_thermal_displacements_percent_of_harmonic": 14, "four_phonon_percent_of_heat_carrying_phonons_scattering": 9, "tunnelling_percent_of_conductivity": 22}, "structure": {"cell": {"a": 7.355, "b": 5.594, "c": 9.275, "beta": 90.83}, "sites": [["K", "2e", 0.0033, 0.25, 0.1913], ["K", "2e", 0.2964, 0.25, 0.9199], ["K", "2e", 0.865, 0.25, 0.5869], ["Tm", "2e", 0.5073, 0.25, 0.2877], ["P", "2e", 0.3177, 0.25, 0.5725], ["P", "2e", 0.726, 0.25, 0.9083], ["O", "2e", 0.2152, 0.25, 0.4257], ["O", "2e", 0.52, 0.25, 0.535], ["O", "2e", 0.6674, 0.25, 0.0677], ["O", "2e", 0.9327, 0.25, 0.8964], ["O", "4f", 0.2685, 0.0252, 0.6613], ["O", "4f", 0.3522, 0.525, 0.168]], "relaxed_in": "r²SCAN", "starting_structure": "a calculated one from the Materials Project"}, "ground_state": {"method": "r²SCAN", "program": "our DFT code", "energy_above_hull_meV_per_atom": 0, "magnetic_order_without_4f_moments": "none"}, "notes_on_the_results": {"notes": ["The isotopes' scattering is by Tamura's formula, with each atom's density of modes from our own sum over 11,904 wavevectors, in place of phono3py's widths.", "The four-phonon rates are our own sum of the golden rule. Beside the quartic constants, their amplitude has the cubic ones in second order, which cancel much of the quartic term where stiff bonds swing.", "Resonances, which the three-phonon rates already count, are subtracted from the four-phonon ones, and a rate that then falls below zero is set to zero.", "The conductivity would be 10% higher without four-phonon scattering, and unchanged in the relaxation-time approximation.", "Our own correction for the longest sound waves, which phono3py's mesh samples poorly, gives 13% of the conductivity.", "The grains' walls are taken to scatter every phonon. The conductivity in grains includes 0.31 W/(m K) of tunnelling, which was calculated again with the walls' scattering added to the modes' widths. The values by axis within one grain include tunnelling.", "Tunnelling isn't calculated again for the mean values without four-phonon scattering and with one isotope of each element, but is held at 0.31 W/(m K).", "By the fitted force constants, the lowest optical mode at Γ is 77 cm⁻¹, with 47% of its kinetic energy on Tm, 30% on O (13% on O6) and 19% on K (11% on K1); and the lowest mode of the waves that double the cell, at q = (1/2, 0, 0), is 38 cm⁻¹, moving the atoms mostly along b, with 48% of its kinetic energy on Tm, 27% on O, 13% on P and 13% on K. Under 40 cm⁻¹ the fit can be off by tens of cm⁻¹, and can hide a weak instability. A mode can be low because its atoms are heavy, so these shares needn't show which atom is held most loosely.", "A separate calculation of its harmonic spectrum, by frozen waves, found no imaginary mode at its own wavevectors."]}, "run_times": {"this_property": ["Drawing of randomly displaced supercells: 4 s on 4 vCPUs (Intel Xeon).", "Our DFT code, r²SCAN single point, 74 runs: from 7 s (84 atoms, 4 k-points) to 40 s (140 atoms, 6 k-points) on 16 vCPUs (AMD EPYC), summing to 22 min.", "Our DFT code, r²SCAN DFPT permittivity and Born charges with their ground state (28 atoms, 24 k-points): 1.8 min on 16 vCPUs (AMD EPYC).", "phono3py and our own script, phonon Boltzmann transport with three-phonon scattering and randomly sampled four-phonon processes, after a fit of force constants to given forces (28 atoms, 175 three-phonon q-points): 13 min on 16 vCPUs (AMD EPYC).", "Together these used 9.8 vCPU-hours."]}}